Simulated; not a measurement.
{"formula": "InSnAsSe", "space_group": "P3m1", "property": "Bader charges", "method": {"name": "r²SCAN+rVV10, with Bader's analysis of the density", "program": "our DFT code", "known_error": "In our tests on over 100 crystals, our DFT code's and VASP's mean charges of an element differed by 0.01 e in the median, and by about 0.3 e at most, in perchlorates, where our DFT code's match a calculation with all the electrons."}, "notes": ["A Bader charge is not an oxidation state: in a salt it's usually smaller, and in an alloy it also counts how the atoms share the space.", "Our own script averages the atoms' charges, and gives any maximum of the density on a bond between two like atoms of a non-metal or metalloid to those atoms.", "The values leave out spin–orbit coupling."], "caution": "The crystal's structure or ground state is in some doubt; see the notes after the results.", "structure": {"cell": {"a": 4.059, "c": 8.163}, "sites": [["In", "1a", 0, 0, 0], ["Sn", "1a", 0, 0, 0.3441], ["As", "1b", "1/3", "2/3", 0.4923], ["Se", "1c", "2/3", "1/3", 0.8485]], "relaxed_in": "r²SCAN+rVV10", "starting_structure": "a calculated one from the Alexandria database"}, "values": {"mean_charges_e": {"In": 0.81, "Sn": 0.5, "As": -0.53, "Se": -0.77}, "mean_basin_volumes_Å3": {"In": 24.2, "Sn": 27.9, "As": 31.1, "Se": 33.3}}, "ground_state": {"method": "r²SCAN+rVV10", "program": "our DFT code", "energy_above_hull_meV_per_atom": 67, "magnetic_order": "none"}, "notes_on_the_results": {"notes": ["The remaining notes are on the crystal's structure and ground state.", "In r²SCAN+rVV10, a gap as narrow as this crystal's is often half the real one, or less."]}, "run_times": {"this_property": ["Our DFT code, r²SCAN+rVV10 single point with Bader charges (4 atoms, 405 k-points): 14 s on 4 vCPUs (AMD EPYC)."]}}